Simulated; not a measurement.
{"formula": "PdInGa4", "space_group": "I4/mcm", "property": "relaxed structure and formation energy", "method": {"name": "r²SCAN", "program": "dft", "known_error": "On alloys and other crystals with few anions or none in our tests, it missed measured formation enthalpies by 0.05 eV per atom and volumes by 1.5% on average. Its competing phases and elements may have used any of our builds. Put on one zero, their energies agreed within 0.13 meV per atom in nine of ten, but about one magnetic run in fifty ended in another state."}, "notes": ["A learned potential took the relaxation's first steps, and DFT finished it. No distortion of lower symmetry was looked for, except any that an order of spins or orbitals brings, so the crystal may be unstable against one.", "The hull is built from a list of measured and predicted phases of these elements, in the same method. Most of those were relaxed by a learned potential and then loosely by DFT, which in a few left the potential's cell as it was.", "In our tests the cohesive energies of 22 transition metals missed by 0.4 eV per atom on average, and a compound carries its elements' errors in proportion.", "The states at the Fermi level are averaged over about 0.1 eV.", "The formation energy is relative to fcc Pd (ferromagnetic in r²SCAN, unlike the real metal; the moments lower that metal by about 10 meV per Pd atom), tetragonal In and α-Ga.", "Our list of phases has no other structure of this formula, so none was compared."], "values": {"formation_energy_eV_per_atom": -0.173, "energy_above_hull_meV_per_atom": 68, "cohesive_energy_eV_per_atom": 3.15, "band_gap_eV": 0.0, "states_at_fermi_level_per_eV_per_atom": 0.25, "unenhanced_sommerfeld_coefficient_mJ_per_K2_per_mol_of_atoms": 0.6, "density_g_per_cm3": 7.46, "volume_Å3_per_atom": 18.55, "magnetic_order": "none", "dimensions_of_bonding": 3, "is_polar": false, "nearest_neighbours_Å": {"Ga–Ga": 2.62, "Pd–In": 2.65}, "neighbours": {"Pd": "2 In at 2.65 Å and 8 Ga at 2.72 Å", "In": "2 Pd at 2.65 Å (180° apart) and 8 Ga at 2.94 Å", "Ga": "5 Ga at 2.62 to 3.14 Å, 2 Pd at 2.72 Å and 2 In at 2.94 Å"}, "lowest_mixture_of_other_formulas": [{"formula": "Ga", "share_of_atoms": 0.444}, {"formula": "Pd3Ga7", "space_group": "Im-3m", "share_of_atoms": 0.318, "formation_energy_eV_per_atom": -0.418, "structure_is_from": "the Materials Project"}, {"formula": "Pd3In7", "space_group": "Im-3m", "share_of_atoms": 0.238, "formation_energy_eV_per_atom": -0.458, "structure_is_from": "the Materials Project"}], "energy_above_that_mixture_meV_per_atom": 68}, "structure": {"cell": {"a": 6.478, "c": 10.609}, "sites": [["Pd", "4a", 0, 0, 0.25], ["In", "4c", 0, 0, 0], ["Ga", "16l", 0.143, 0.643, 0.1478]], "relaxed_in": "r²SCAN", "before_relaxation": {"source": "a calculated one from the Alexandria database", "space_group": "I4/mcm", "cell": {"a": 6.547, "c": 10.792}, "sites": [["Pd", "4a", 0, 0, 0.25], ["In", "4c", 0, 0, 0], ["Ga", "16l", 0.1427, 0.6427, 0.1465]]}}, "notes_on_the_results": {"notes": ["No moments survive from a start with parallel spins.", "Its electrons could fill whole bands, but these overlap the next by at least 0.74 eV."]}, "run_times": {"relaxation_and_ground_state": ["The learned potential PET-MAD, first guess at the structure, which DFT may not use (12 atoms): 13 s on 4 vCPUs (AMD EPYC).", "r²SCAN single point, 4 runs (12 atoms): from 8 s (144 k-points, light settings) to 17 s (432 k-points) on 4 vCPUs (AMD EPYC), summing to 48 s.", "r²SCAN relaxation, 2 runs (12 atoms, 4 steps): 9 s (200 k-points) and 10 s (432 k-points) on 16 vCPUs (AMD EPYC).", "r²SCAN single point with band energies (12 atoms, 200 k-points, bands at 106 k-points): 12 s on 16 vCPUs (AMD EPYC).", "Together these used 12 vCPU-minutes."]}}